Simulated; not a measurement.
{"formula": "ZrO2", "space_group": "Pca2_1", "property": "a dopant's or impurity's charge states, levels and formation energy", "of": {"defect": "interstitial Li"}, "series": ["Guests between the atoms in ZrO2 (Pca2_1)", "Li between the atoms in different crystals"], "results": {"r²SCAN": {"method": {"name": "r²SCAN supercell at one k-point, searched from several starting structures in PBEsol, corrected for its size, and set against HSE06's band edges, with the energies of the states that are stable or nearly so from a larger supercell of 192 atoms", "program": "VASP 6.6.1 for the supercells and the alignment of the band edges, and our DFT code for the host's permittivities, gap in HSE06 and competing phases, with our own scripts for the search, the relaxations and the size correction", "known_error": "As it's run here, against 10 measured levels of interstitials (all in Si or Ge), this method was 0.08 eV off on average, or 7% of the gap (18% at worst), where guessing mid-gap is 27% off. Any that it didn't find in the gap (2) count as at its edge. That passed our mark. The tests of the method as it's run here weren't blind: the calculation, and our rules for which values count, were refined after results on those cases had been seen, though nothing was fitted to them. Formation energies were checked only for 8 interstitial 3d metals in Si, and were 0.43 eV (16%) from measured ones on average, and mostly too low.", "formation_energies": "They are VASP's, all lowered by 0.03 eV, which is our DFT code's difference from it on single points at a charge of +1, each with its own elements. That is because VASP's PAW files here are lighter."}, "values": {"host_band_gap_in_HSE06_eV": 5.5, "stable_charges": [1, 0], "further_charges_may_be_stable": true, "transition_levels": [{"charges": "+1/0", "rests_on": "the carrier's orbital in the distorted cell without it, which avoids self-interaction", "above_valence_band_eV": 4.79, "below_conduction_band_eV": 0.71, "kind": "electron localised at the defect"}], "formation_energy_with_fermi_level_at_valence_band_top_eV": {"+1": -2.83, "0": 1.97}, "formation_energy_with_fermi_level_in_mid_gap_eV": -0.08, "growth_for_these_energies": {"favours_the_defect": "most", "chemical_potentials_from_elements_at_0_K_eV": {"Li": -0.6}, "in_equilibrium_with": ["solid ZrO (structure by analogy)", "solid Li₂ZrO₃ from the Materials Project"]}, "unpaired_electrons": {"+1": 0, "0": 1}, "capture_of_a_carrier": {"charge_before": 0, "captures": "hole", "zero_phonon_line_eV": 4.79, "relaxation_energy_eV": 0.91, "mean_phonon_energy_meV": 64, "huang_rhys_factor": 14.2, "classical_barrier_to_nonradiative_capture_eV": 4.16, "emission_peak_if_radiative_eV": 3.89, "emission_width_at_300_K_eV": 0.62}}, "bader_charges": {"method": "Bader's partition of r²SCAN's density in our DFT code, on VASP's structures and spins, in units of e. They are usually much smaller than formal charges.", "by_the_cell's_charge": {"+1": {"guest": 0.86, "nearest_neighbours": [{"element": "O", "count": 5, "mean_charge": -1.38, "in_the_perfect_crystal": -1.35}]}, "−1": {"guest": 0.84, "nearest_neighbours": [{"element": "O", "count": 5, "mean_charge": -1.39, "in_the_perfect_crystal": -1.35}]}}}, "second_code": {"method": "Our DFT code repeated the stable states in r²SCAN as single points on VASP's structures and spins, with its own PAW files and its own energies of the elements. It then searched each for a lower electronic state, with the spin free and the atoms held. The structures, the band edges, any change in a larger supercell and any hydrogen-like estimate are taken from the first calculation, so those aren't checked. For a localised carrier only the closed shell at its structure was repeated, since its energy is taken from that.", "levels_above_valence_band": {"(+1/0)": {"VASP_eV": 4.79, "dft_eV": 4.8, "difference_as_percent_of_the_gap": 0.1}}, "formation_energy_from_the_elements_in_mid_gap": {"VASP_eV": -0.65, "dft_eV": -0.68, "difference_as_percent": -4.0}, "search_by_charge": {"+1": "It found no state more than 0.05 eV lower.", "−1": "It found no state more than 0.05 eV lower."}}}, "HSE06": {"method": {"name": "HSE06 supercell at one k-point, with the atoms relaxed from where r²SCAN left them after a search in PBEsol, and corrected for its size, with r²SCAN's changes of energy in a larger supercell of 192 atoms", "program": "Our DFT code, after the semilocal runs in VASP 6.6.1, with our own scripts for the search, the relaxations and the size correction", "known_error": "As it's run here, against 9 measured levels of interstitials (all in Si or Ge), this method was 0.13 eV off on average, or 12% of the gap (28% at worst), where guessing mid-gap is 26% off. Any that it didn't find in the gap (2) count as at its edge. That missed our pass mark, since it lacked over a fifth of the levels. It gave no value for 1 more. The tests of the method as it's run here weren't blind: the calculation, and our rules for which values count, were refined after results on those cases had been seen, though nothing was fitted to them."}, "values": {"host_band_gap_eV": 5.53, "stable_charges": [1, 0], "further_charges_may_be_stable": true, "transition_levels": [{"charges": "+1/0", "above_valence_band_eV": 4.98, "below_conduction_band_eV": 0.55}], "capture_of_a_carrier": {"charge_before": 0, "captures": "hole", "zero_phonon_line_eV": 4.98, "relaxation_energy_eV": 1.07, "mean_phonon_energy_meV": 63, "huang_rhys_factor": 17.0, "classical_barrier_to_nonradiative_capture_eV": 3.55, "emission_peak_if_radiative_eV": 3.91, "emission_width_at_300_K_eV": 0.67}}}, "DD-RSH-CAM": {"method": {"name": "DD-RSH-CAM supercell at one k-point, with the atoms relaxed from where r²SCAN left them after a search in PBEsol, and corrected for its size, with r²SCAN's changes of energy in a larger supercell of 192 atoms", "program": "Our DFT code, after the semilocal runs in VASP 6.6.1, with our own scripts for the search, the relaxations and the size correction", "known_error": "As it's run here, against 9 measured levels of interstitials (all in Si or Ge), this method was 0.23 eV off on average, or 20% of the gap (54% at worst), and mostly too high, where guessing mid-gap is 26% off. Any that it didn't find in the gap (2) count as at its edge. That missed our pass mark, since it lacked over a fifth of the levels. It gave no value for 1 more. The tests of the method as it's run here weren't blind: the calculation, and our rules for which values count, were refined after results on those cases had been seen, though nothing was fitted to them."}, "values": {"host_band_gap_eV": 6.48, "stable_charges": [1, 0], "further_charges_may_be_stable": true, "transition_levels": [{"charges": "+1/0", "above_valence_band_eV": 5.63, "below_conduction_band_eV": 0.85}], "capture_of_a_carrier": {"charge_before": 0, "captures": "hole", "zero_phonon_line_eV": 5.63, "relaxation_energy_eV": 1.08, "mean_phonon_energy_meV": 64, "huang_rhys_factor": 17.0, "classical_barrier_to_nonradiative_capture_eV": 4.79, "emission_peak_if_radiative_eV": 4.55, "emission_width_at_300_K_eV": 0.67}}}}, "agreement": "The functionals r²SCAN, HSE06 and DD-RSH-CAM agree that this defect can turn positive (a donor level), and that it is stable at a charge of +1 and 0. A level counts here however deep it is, and needn't dope the crystal. Further charges may be stable in each. The one level that can be compared is (+1/0): r²SCAN, HSE06 and DD-RSH-CAM put it 87%, 90% and 87% of the way up their gaps, and differ by 3% of the gap. These results aren't independent: the hybrids start from r²SCAN's structures and spins, or from each other's, and try no other charge, and r²SCAN takes HSE06's band edges.", "formation_energy_from_the_elements_in_mid_gap": {"about": "The guest comes from its element at 0 K, and any atom that it replaces returns to its own, so no compound limits their chemical potentials. The Fermi level is in the middle of HSE06's gap, and each method has its own lowest charge there. The elements have r²SCAN's structures and magnetic orders in each method, but for weak moments and moves worth under 0.05 eV, and any change that r²SCAN found in a larger supercell is added in each. Unless it's noted otherwise, the r²SCAN and rev-vdW-DF2 values are VASP's, shifted by our DFT code's difference from it on single points in r²SCAN. The HSE06 value comes from the same code and supercells as its levels, with no dispersion forces. The rev-vdW-DF2 value comes from single points in VASP on r²SCAN's structures and spins, at each charge within 0.5 eV of the lowest in r²SCAN. HSE06's and rev-vdW-DF2's formation energies haven't been checked against measurements.", "r²SCAN": {"program": "VASP, shifted towards our DFT code", "charge": 1, "energy_eV": -0.68}, "HSE06": {"program": "our DFT code", "charge": 1, "energy_eV": -0.7, "by_charge_with_fermi_level_at_valence_band_top_eV": {"+1": -3.46, "0": 1.52}}, "rev-vdW-DF2": {"program": "VASP, shifted towards our DFT code", "charge": 1, "energy_eV": -0.58}, "agreement": {"on_the_sign": "they agree", "spread_eV": 0.12, "spread_as_percent_of_the_mean_size": 18}}, "explaining_quantities": {"about": "These are for the first supercell, and the charges that came out stable, except those whose energy is only an estimate. Each functional relaxes from the last one's structure, and stops once it's predicted to gain under 8 meV more (16 in r²SCAN, after its first step), so distances may be a few hundredths of an Å off its own minimum, or still the last one's. One k-point can split bonds that should be equal, by as much as 6% for a soft centre in a narrow gap, and so a splitting of that size doesn't show a real distortion. A guest's move off its site may be false too. Orbitals are Kohn–Sham ones at the supercell's one k-point, which misses the band edges, and count from that functional's own valence-band top with no correction for the cell's charge, so they aren't transition levels. The nearest atoms needn't all be bonded.", "host_band_edges_on_r²SCAN's_structure_with_the_mean_potentials_aligned": {"r²SCAN": {"valence_band_top_eV": 0.0, "conduction_band_bottom_eV": 4.39}, "HSE06": {"valence_band_top_eV": -0.73, "conduction_band_bottom_eV": 4.77}}, "host_static_permittivity_in_r²SCAN_principal_values": [21.9, 27.6, 28.1], "r²SCAN": {"moments_and_shares": "within VASP's atomic spheres", "by_charge": {"+1": {"no_atom_moved_in_this_functional": true, "nearest_atoms_Å": {"O": [1.77, 1.92, 1.96, 2.0, 2.08]}, "largest_move_of_a_host_atom_Å": 0.2, "the_cell's_moment_μB": 0, "highest_filled_orbital": {"eV": -0.1, "percent_on_the_guest": 0}, "lowest_empty_orbital": {"eV": 4.35, "percent_on_the_guest": 1}}, "0": {"nearest_atoms_Å": {"O": [1.79, 1.9, 1.94, 1.95, 2.12]}, "largest_move_of_a_host_atom_Å": 0.3, "percent_of_the_trapped_carrier_on_the_guest": 1}, "-1": {"is_settled": false, "nearest_atoms_Å": {"O": [1.81, 1.95, 1.99, 2.05, 2.11]}, "largest_move_of_a_host_atom_Å": 0.3, "the_cell's_moment_μB": 0, "highest_filled_orbital": {"eV": 3.73, "percent_on_the_guest": 5}, "lowest_empty_orbital": {"eV": 4.39, "percent_on_the_guest": 0}}}}, "HSE06": {"moments_and_shares": "Hirshfeld's and Voronoi's, in our DFT code", "by_charge": {"+1": {"nearest_atoms_Å": {"O": [1.78, 1.93, 1.96, 1.99, 2.07]}, "largest_move_of_a_host_atom_Å": 0.21, "the_cell's_moment_μB": 0, "highest_filled_orbital": {"eV": -0.11, "percent_on_the_guest": 0}, "lowest_empty_orbital": {"eV": 5.5, "percent_on_the_guest": 1}}, "0": {"nearest_atoms_Å": {"O": [1.79, 1.91, 1.94, 1.94, 2.11]}, "largest_move_of_a_host_atom_Å": 0.33, "the_cell's_moment_μB": 1, "moment_on_the_guest_μB": 0.01, "highest_filled_orbital": {"eV": 4.14, "percent_on_the_guest": 2}, "lowest_empty_orbital": {"eV": 5.45, "percent_on_the_guest": 1}}, "-1": {"is_settled": false, "nearest_atoms_Å": {"O": [1.82, 1.95, 2.03, 2.04, 2.1]}, "largest_move_of_a_host_atom_Å": 0.36, "the_cell's_moment_μB": 0, "highest_filled_orbital": {"eV": 4.16, "percent_on_the_guest": 13}, "lowest_empty_orbital": {"eV": 5.53, "percent_on_the_guest": 0}}}}, "DD-RSH-CAM": {"moments_and_shares": "Hirshfeld's and Voronoi's, in our DFT code", "by_charge": {"+1": {"nearest_atoms_Å": {"O": [1.78, 1.95, 1.95, 1.99, 2.04]}, "largest_move_of_a_host_atom_Å": 0.21, "the_cell's_moment_μB": 0, "highest_filled_orbital": {"eV": -0.11, "percent_on_the_guest": 0}, "lowest_empty_orbital": {"eV": 6.46, "percent_on_the_guest": 1}}, "0": {"nearest_atoms_Å": {"O": [1.8, 1.93, 1.93, 1.94, 2.1]}, "largest_move_of_a_host_atom_Å": 0.34, "the_cell's_moment_μB": 1, "moment_on_the_guest_μB": 0.01, "highest_filled_orbital": {"eV": 4.54, "percent_on_the_guest": 2}, "lowest_empty_orbital": {"eV": 6.41, "percent_on_the_guest": 1}}, "-1": {"is_settled": false, "nearest_atoms_Å": {"O": [1.82, 1.94, 2.01, 2.05, 2.09]}, "largest_move_of_a_host_atom_Å": 0.36, "the_cell's_moment_μB": 0, "highest_filled_orbital": {"eV": 4.59, "percent_on_the_guest": 13}, "lowest_empty_orbital": {"eV": 6.48, "percent_on_the_guest": 1}}}}}, "structure": {"host": {"relaxed_in": "r²SCAN", "relaxed_by": "our DFT code", "cell": {"a": 5.286, "b": 5.072, "c": 5.097}, "sites": [["Zr", "4a", 0.0306, 0.2335, 0], ["O", "4a", 0.1342, 0.4323, 0.3583], ["O", "4a", 0.2294, 0.9637, 0.7512]], "starting_structure": "a calculated one from the Materials Project"}, "defect_in_r²SCAN": {"supercell_vectors_Å": [[10.572, 0.0, 0.0], [5.286, -10.144, 0.0], [5.286, 0.0, -10.195]], "the_16_nearest_atoms_from_the_guest_by_charge_Å": {"+1": [["O", -1.35, 0.74, -0.88], ["O", 0.86, -1.29, 1.14], ["O", 0.6, -1.29, -1.36], ["O", 1.29, 1.32, -0.78], ["O", 0.07, 1.31, 1.61], ["Zr", 2.4, -0.36, -0.14], ["Zr", -0.47, 2.51, -0.14], ["Zr", -0.78, -0.32, 2.53], ["O", -1.76, -1.65, 1.16], ["Zr", -0.44, -2.75, -0.11], ["Zr", -0.79, -0.34, -2.71], ["O", -2.02, -1.69, -1.38], ["Zr", -3.1, -0.32, -0.11], ["O", -2.55, 0.67, 1.74], ["O", 2.8, 0.68, 1.69], ["O", 0.11, 1.36, -3.39]], "0": [["O", -1.43, 0.72, -0.8], ["O", 0.71, -1.29, 1.21], ["O", 0.46, -1.33, -1.33], ["O", 1.2, 1.34, -0.74], ["O", -0.02, 1.31, 1.67], ["Zr", 2.38, -0.34, 0.02], ["Zr", -0.56, 2.49, -0.09], ["Zr", -0.88, -0.34, 2.55], ["Zr", -0.55, -2.73, -0.06], ["Zr", -0.89, -0.35, -2.65], ["O", -1.91, -1.68, 1.22], ["O", -2.15, -1.68, -1.32], ["Zr", -3.21, -0.31, -0.06], ["O", -2.65, 0.66, 1.79], ["O", 2.7, 0.67, 1.81], ["O", 0.0, 1.36, -3.32]], "-1, not settled": [["O", -1.26, 0.83, -1.01], ["O", 0.7, -1.23, -1.34], ["O", 0.91, -1.34, 1.17], ["O", 0.15, 1.28, 1.59], ["O", 1.41, 1.35, -0.79], ["Zr", 2.43, -0.38, -0.1], ["Zr", -0.39, 2.5, -0.13], ["Zr", -0.77, -0.43, 2.44], ["Zr", -0.4, -2.66, -0.06], ["Zr", -0.71, -0.35, -2.72], ["Zr", -2.87, -0.38, 0.0], ["O", -1.92, -1.73, -1.39], ["O", -1.87, -1.98, 1.33], ["O", -2.5, 0.62, 1.79], ["O", 2.86, 0.62, 1.73], ["O", 0.22, 1.32, -3.41]]}}}, "notes": {"on all the methods": ["Charges from +1 to −1 were calculated, in a supercell of 96 atoms whose images lie 10.6 Å apart. There, at one mean-value k-point, away from Γ, VASP relaxed 34 defect structures with PBEsol, and then, with r²SCAN, the best at each charge that the defect held. A relaxation stops, often at its first step in the second functional, once it is predicted to gain under 4 meV more in the first or 8 meV in the second (16 after its first step), and that gain is counted. One that runs out of steps may have up to 50 meV left. The size correction (after Kumagai and Oba) uses a static permittivity of 22 to 28 by axis. Of the structures in PBEsol, 16 began from random places, at charges of +1 and −1, and four of these came to no usable end. Where PBEsol left other forms near the best there, the lowest few were relaxed in r²SCAN too. That stage, with its finds carried to nearby charges, lowered the first supercell's own state by 0.08 eV at −1.", "At a charge of −1 the defect has more electrons than its kind usually holds. The extra electrons may be trapped on the host's atoms beside it, and no run shows whether they would be lower if trapped far away.", "Only its likeliest places and some random ones were calculated, so a lower one may have been missed.", "A guest that takes a host atom's site, and leaves that atom between the others, can count as this defect too, but the search often misses such forms. The values aren't compared with those of the two as separate defects, which may cost less.", "Only the nearest neighbours are listed, so longer bonds may be left out.", "Every value leaves out spin–orbit coupling, which in r²SCAN hardly changes the host's gap.", "The host was relaxed with its symmetry kept. On a coarser k-mesh that both codes took, VASP's gap with the supercell's PAW files differs from our DFT code's in HSE06 by +0.004 eV (+0.1%), and in DD-RSH-CAM by +0.013 eV (+0.2%).", "DD-RSH-CAM's share of exact exchange comes from the electronic permittivity in r²SCAN, and wasn't made self-consistent. Fitted to the screening in the random-phase approximation on r²SCAN's bands, its inverse range is 1.49 Å⁻¹.", "The search can still miss a lower structure. In 91 settled defects of a random sample, twelve further random starting structures at each charge that they held lowered the least energy at some Fermi level by over 0.1 eV in 11, in r²SCAN's first supercell. The median of those falls was 0.4 eV (17% of the gap), and the largest 1.9 eV. Counting unstable charges too, 27 of 424 states fell by over 0.1 eV. This record's values include no such further random structures.", "At a charge of −1, the stage with random starts replaced the search's earlier state, for a gain of under 0.5 eV. That earlier state didn't go on to any larger supercell or hybrid, where it could be the lower. ", "To scale any error here, 0.1 eV is 1.8% of this crystal's gap in HSE06. The tests and other runs of ours that the methods' notes cite mostly used earlier builds of the programs."], "on r²SCAN": ["Aligned by the mean electrostatic potential, HSE06's valence-band top lies 0.73 eV below r²SCAN's, and its conduction-band bottom 0.38 eV above r²SCAN's, whose gap is 4.39 eV with the supercell's settings. Unless it is said below, a deep level stays put while those edges move, so its depth changes by that edge's shift.", "With r²SCAN, VASP also relaxed the states that are stable or nearly so in a larger supercell, of 192 atoms whose images lie 14.4 Å apart, and corrected them likewise. That changed their energies by +0.01 eV at +1, 0.00 eV at 0 with the electron trapped and +0.03 eV at −1. The results include those changes, while the structures and the relaxation that follows a capture are the first cell's. Any other charge takes the change of the nearest one that was repeated without a trapped carrier. Counting from the valence-band top, the first cell alone gave (+1/0) at 4.81 eV; (0/−1) unsettled at 5.06 eV.", "At the level (+1/0) the electron is localised on a single Zr (one with 7 O neighbours). Its energy is taken from the orbital that it fills, in the distorted cell with that orbital empty, since r²SCAN would spread it out, and moves with the conduction-band bottom from r²SCAN to HSE06.", "At a charge of +1, it has 5 O at 1.77 to 2.08 Å. At a charge of −1, it has 5 O at 1.81 to 2.11 Å. At a charge of 0 the defect has the localised electron. 51% of its orbital is on one Zr, with 14% on another Zr nearby. The first Zr's 7 bonds to O, of 2.07 to 2.37 Å, change by between −0.06 and +0.18 Å.", "From its element at 0 K, whatever else that would form, it costs 0.60 eV less.", "At a charge of 0 the defect can capture a hole from the valence-band top, which frees 4.79 eV. The atoms then move, by 2.2 amu^½ Å in mass-weighted distance, and give 0.91 eV to phonons, so the emission peaks at 3.89 eV. Of that relaxation, 0.29 eV is the correction for the cell's size, mostly for the ions' polarisation beyond it. The motion and its forces are only those within the cell. By the forces that set off that motion, the phonons' mean energy is 64 meV, and so the Huang–Rhys factor is 14. That makes the band 0.57 eV wide at half its height in the cold, and 0.62 eV at 300 K. The two states' parabolas cross 4.2 eV up, which is the classical barrier to capture without light. Any error in HSE06's gap passes into these energies. Stiff modes rule the phonons' mean energy, so the Huang–Rhys factor is a lower bound. The hole is taken from its band's edge, though by this method it first traps itself in this crystal, by 0.52 eV, which would lower the zero-phonon line by as much. In our tests of an earlier version of this method in GaN, emission peaks were 0.15 to 0.9 eV too low, or 4 to 26% of its gap.", "A charge more negative than 0 would be unusual for this defect, and isn't counted. By this method an electron also traps itself in the perfect crystal, by perhaps 0.28 eV, so no more than the rest of its depth binds it to the defect. Whether a charge more negative than 0 is stable isn't known, since that turns on an energy that this method can't give.", "These numbers aren't settled, and are only for information. With the Fermi level at the valence-band top, the formation energy came out at 7.05 eV at a charge of −1. Counted from the valence-band top, the runs put the level (0/−1) at 5.09 eV.", "O₂ is taken as no richer than at 1000 K and 1 bar, and all else is at 0 K. With the Fermi level less than 2.83 eV above the valence-band top its energy is below zero, so it would form until it had pushed the Fermi level back.", "HSE06 often makes so wide a gap too narrow, by a few tenths of an eV or, in the widest, by over 2 eV, so levels may lie further from one edge or both than is given, and one just inside the true gap may be missed. The edges' error also passes into the formation energies of charged states, and of those with a shallow or localised carrier.", "The chemical potentials rest on energies at 0 K in r²SCAN, by our DFT code, of the elements, the host and any competing phases, each relaxed within its symmetry and searched for lower magnetic states in small cells. Those phases were picked from lists of known and predicted crystals by earlier calculations and learned potentials' estimates, so one may have been missed. Unmeasured cells that seem to be only the host with a little of the guest weren't counted.", "Between the charges +1 and −1 this Li's Bader charge changes by only 0.02 e, so the carriers that make that difference probably lie mostly on the host's atoms."], "on HSE06": ["Our DFT code then relaxed the perfect cell and four of the defect's structures in HSE06, on the same lattice. The perfect cell's atoms moved by up to 0.02 Å, which gained 0.05 eV, and the defect's structures were given the same moves beforehand. The valence-band top and the gap of 5.53 eV are HSE06's by our DFT code for the crystal's own cell, whose atoms were relaxed likewise, but on a k-mesh and with its symmetry kept. That widened the gap by 0.03 eV.", "The study in r²SCAN has these doubts. A charge more negative than 0 would be unusual for this defect, and isn't counted. By this method an electron also traps itself in the perfect crystal, by perhaps 0.28 eV, so no more than the rest of its depth binds it to the defect. Whether a charge more negative than 0 is stable isn't known, since that turns on an energy that this method can't give. The hybrid started only from its structures, so a level beside a charge of −1 isn't settled here either.", "At each structure's end our DFT code searched for a lower electronic state, with the net spin free. The atoms were held in that search, so it can miss a state that is lower only once they have moved. For the states that count it found none more than 0.03 eV lower.", "With r²SCAN, VASP also relaxed the states that are stable or nearly so in a larger supercell, of 192 atoms whose images lie 14.4 Å apart, and corrected them likewise. That changed their energies by +0.01 eV at +1, 0.00 eV at 0 and +0.03 eV at −1. HSE06 wasn't run in that cell, and its energies at those charges are given the same changes. Any other charge takes the change of the nearest one that was repeated without a trapped carrier. Where its own electron is spread and not trapped, that state takes the change of the one without it.", "As the Fermi level rises through the gap, the defect's charge seems to go from +1 to 0, then −1. (+1/0) lies 4.98 eV above the valence-band top and 0.55 eV below the conduction-band bottom. (0/−1) isn't settled, and came out 5.10 eV above the valence-band top and 0.43 eV below the conduction-band bottom.", "Counting from the valence-band top, the study from r²SCAN's energies, in HSE06's gap of 5.50 eV on r²SCAN's structure, has (+1/0) at 4.79 eV; (0/−1) unsettled at 5.09 eV. That study's energy at a charge of 0 isn't plain r²SCAN's, whose self-interaction tends to spread a carrier. The trapped electron's energy is taken from its orbital, as calculated in the same structure without that carrier. Not all of that study's levels are settled.", "At a charge of +1, it has 5 O at 1.78 to 2.07 Å. At a charge of 0, with one unpaired electron and 60% of the atoms' spin on two Zr, it has 5 O at 1.79 to 2.11 Å. At a charge of −1, it has 5 O at 1.82 to 2.10 Å.", "The defect's own relaxation in HSE06 gained 0.02 eV at +1, 0.03 eV at 0 and 0.05 eV at −1. With self-interaction taken out, the study in r²SCAN traps an electron 0.71 eV from the conduction-band bottom, at a charge of 0. Methods can differ by half an eV or more on such a carrier, even on one structure.", "At a charge of 0 the defect can capture a hole from the valence-band top, which frees 4.98 eV. The atoms then move, by 2.4 amu^½ Å in mass-weighted distance, and give 1.07 eV to phonons, so the emission peaks at 3.91 eV. Of that relaxation, 0.29 eV is the correction for the cell's size, mostly for the ions' polarisation beyond it. The motion and its forces are only those within the cell. By the forces that set off that motion, the phonons' mean energy is 63 meV, and so the Huang–Rhys factor is 17. That makes the band 0.61 eV wide at half its height in the cold, and 0.67 eV at 300 K. The two states' parabolas cross 3.6 eV up, which is the classical barrier to capture without light. Any error in HSE06's gap passes into these energies. Stiff modes rule the phonons' mean energy, so the Huang–Rhys factor is a lower bound. This hybrid's light, as it's calculated here, wasn't checked against measurement.", "HSE06 often makes so wide a gap too narrow, by a few tenths of an eV or, in the widest, by over 2 eV, so levels may lie further from one edge or both than is given, and one just inside the true gap may be missed."], "on DD-RSH-CAM": ["Our DFT code then relaxed the perfect cell and four of the defect's structures in DD-RSH-CAM, on the same lattice. The perfect cell's atoms moved by up to 0.06 Å, which gained 0.20 eV, and the defect's structures were given the same moves beforehand. The valence-band top and the gap of 6.48 eV are DD-RSH-CAM's by our DFT code for the crystal's own cell, whose atoms were relaxed likewise, but on a k-mesh and with its symmetry kept. That widened the gap by 0.08 eV. DD-RSH-CAM's share of exact exchange falls from 100% at short range to 20% at long range, which is the inverse of the crystal's electronic permittivity, and is half way between at 0.3 Å. Where a band edge is made of d levels whose shell isn't full, DD-RSH-CAM's gap can be far too wide: by 1 to 3 eV in the monoxides from MnO to NiO (Liu et al., 2020, J. Phys.: Condens. Matter 32, 015502). In our tests it is 0.7 eV too wide in TiO₂, whose shell is empty, and in LiCoO₂, whose cobalt has no moment, it is 6.5 eV where HSE06 gives 4.2.", "The study in r²SCAN has these doubts. A charge more negative than 0 would be unusual for this defect, and isn't counted. By this method an electron also traps itself in the perfect crystal, by perhaps 0.28 eV, so no more than the rest of its depth binds it to the defect. Whether a charge more negative than 0 is stable isn't known, since that turns on an energy that this method can't give. The hybrid started only from its structures, so a level beside a charge of −1 isn't settled here either.", "At each structure's end our DFT code searched for a lower electronic state, with the net spin free. The atoms were held in that search, so it can miss a state that is lower only once they have moved. For the states that count it found none more than 0.03 eV lower.", "With r²SCAN, VASP also relaxed the states that are stable or nearly so in a larger supercell, of 192 atoms whose images lie 14.4 Å apart, and corrected them likewise. That changed their energies by +0.01 eV at +1, 0.00 eV at 0 and +0.03 eV at −1. DD-RSH-CAM wasn't run in that cell, and its energies at those charges are given the same changes. Any other charge takes the change of the nearest one that was repeated without a trapped carrier. Where its own electron is spread and not trapped, that state takes the change of the one without it.", "As the Fermi level rises through the gap, the defect's charge seems to go from +1 to 0, then −1. (+1/0) lies 5.63 eV above the valence-band top and 0.85 eV below the conduction-band bottom. (0/−1) isn't settled, and came out 5.80 eV above the valence-band top and 0.67 eV below the conduction-band bottom.", "Counting from the valence-band top, the study from r²SCAN's energies, in HSE06's gap of 5.5 eV, has (+1/0) at 4.79 eV; (0/−1) unsettled at 5.09 eV. That puts (+1/0) 0.71 eV below HSE06's conduction-band bottom. That study's energy at a charge of 0 isn't plain r²SCAN's, whose self-interaction tends to spread a carrier. The trapped electron's energy is taken from its orbital, as calculated in the same structure without that carrier. Not all of that study's levels are settled.", "At a charge of +1, it has 5 O at 1.78 to 2.04 Å. At a charge of 0, with one unpaired electron and 44% of the atoms' spin on one Zr, it has 5 O at 1.80 to 2.10 Å. At a charge of −1, it has 5 O at 1.82 to 2.09 Å.", "The defect's own relaxation in DD-RSH-CAM gained 0.04 eV at +1, 0.06 eV at 0 and 0.11 eV at −1. With self-interaction taken out, the study in r²SCAN traps an electron 0.71 eV from the conduction-band bottom, at a charge of 0. Methods can differ by half an eV or more on such a carrier, even on one structure.", "At a charge of 0 the defect can capture a hole from the valence-band top, which frees 5.63 eV. The atoms then move, by 2.5 amu^½ Å in mass-weighted distance, and give 1.08 eV to phonons, so the emission peaks at 4.55 eV. Of that relaxation, 0.29 eV is the correction for the cell's size, mostly for the ions' polarisation beyond it. The motion and its forces are only those within the cell. By the forces that set off that motion, the phonons' mean energy is 64 meV, and so the Huang–Rhys factor is 17. That makes the band 0.62 eV wide at half its height in the cold, and 0.67 eV at 300 K. The two states' parabolas cross 4.8 eV up, which is the classical barrier to capture without light. Any error in DD-RSH-CAM's gap passes into these energies. Stiff modes rule the phonons' mean energy, so the Huang–Rhys factor is a lower bound. This hybrid's light, as it's calculated here, wasn't checked against measurement."]}, "run_times": ["HSE06 single point, with a search for lower states, in our DFT code, 2 runs (96 to 97 atoms): 10 to 16 s each on one H200.", "HSE06 relaxation, with a search for lower states, in our DFT code, 5 runs (96 to 97 atoms): 17 to 36 s each on one H200.", "HSE06 band edges of the host in our DFT code (12 atoms): 16 s on 16 vCPUs (AMD EPYC).", "HSE06 relaxation of the host's own cell in our DFT code (12 atoms): 37 s on 8 vCPUs (AMD EPYC).", "HSE06 band edges of the host in our DFT code (12 atoms): 73 s on 8 vCPUs (Intel Xeon).", "DD-RSH-CAM single point, with a search for lower states, in our DFT code, 2 runs (96 to 97 atoms): 12 to 27 s each on one H200.", "DD-RSH-CAM relaxation, with a search for lower states, in our DFT code, 5 runs (96 to 97 atoms): 19 to 69 s each on one H200.", "DD-RSH-CAM band edges of the host in our DFT code (12 atoms): 26 s on 16 vCPUs (AMD EPYC).", "DD-RSH-CAM relaxation of the host's own cell in our DFT code (12 atoms): 79 s on 8 vCPUs (AMD EPYC).", "DD-RSH-CAM band edges of the host in our DFT code (12 atoms): 36 s on 8 vCPUs (AMD EPYC).", "HSE06 single point of a reference in our DFT code (1 atoms): 10 s on 8 vCPUs (AMD EPYC).", "r²SCAN single point, with a search for lower states, in our DFT code, 4 runs (96 to 97 atoms): 50 to 251 s each on 8 vCPUs (AMD EPYC, Intel Xeon).", "r²SCAN single point of a reference in our DFT code (1 atoms): 3 s on 8 vCPUs (AMD EPYC)."]}